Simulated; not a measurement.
{"formula": "Hf3CN2", "space_group": "Immm", "property": "relaxed structure and formation energy", "method": {"name": "r²SCAN", "program": "dft", "known_error": "On compounds other than oxides and halides in our tests, it missed measured formation enthalpies by 0.06 eV per atom and volumes by 1.6% on average. Its competing phases and elements may have used any of our builds. Put on one zero, their energies agreed within 0.13 meV per atom in nine of ten, but about one magnetic run in fifty ended in another state."}, "notes": ["A learned potential took the relaxation's first steps, and DFT finished it. No distortion of lower symmetry was looked for, except any that an order of spins or orbitals brings, so the crystal may be unstable against one.", "The values with spin–orbit coupling rest on a further run, with no atom moved. All the others leave it out.", "The hull is built from a list of measured and predicted phases of these elements, in the same method. Most of those were relaxed by a learned potential and then loosely by DFT, which in a few left the potential's cell as it was.", "In our tests the cohesive energies of 22 transition metals missed by 0.4 eV per atom on average, and a compound carries its elements' errors in proportion.", "The states at the Fermi level are averaged over about 0.1 eV.", "A label such as Hf1 counts that element's sites, in the structure's order.", "The formation energy is relative to hcp Hf, graphite and N₂ molecules.", "Our list of phases has no other structure of this formula, so none was compared."], "values": {"formation_energy_eV_per_atom": -1.683, "energy_above_hull_meV_per_atom": 2, "cohesive_energy_eV_per_atom": 7.73, "band_gap_eV": 0.0, "states_at_fermi_level_per_eV_per_atom": 0.25, "unenhanced_sommerfeld_coefficient_mJ_per_K2_per_mol_of_atoms": 0.59, "density_g_per_cm3": 13.38, "volume_Å3_per_atom": 11.9, "magnetic_order": "none", "formation_energy_with_spin_orbit_eV_per_atom": -1.678, "band_gap_with_spin_orbit_eV": 0.0, "states_at_fermi_level_with_spin_orbit_per_eV_per_atom": 0.26, "dimensions_of_bonding": 3, "is_polar": false, "nearest_neighbours_Å": {"Hf–C": 2.26, "Hf–N": 2.28}, "neighbours": {"Hf1": "2 C at 2.28 Å, 4 N at 2.28 Å and 12 Hf (8 at 3.21, 2 at 3.23 and 2 at 3.27 Å) [HfC₂N₄ octahedron]", "Hf2": "2 C at 2.26 Å, 4 N (2 at 2.28 and 2 at 2.31 Å) and 12 Hf at 3.17 to 3.27 Å [HfC₂N₄ octahedron]", "C": "6 Hf (4 at 2.26 and 2 at 2.28 Å)", "N": "6 Hf (4 at 2.28 and 2 at 2.31 Å)"}, "lowest_mixture_of_other_formulas": [{"formula": "Hf2CN", "space_group": "I4_1/amd", "share_of_atoms": 0.667, "formation_energy_eV_per_atom": -1.568, "structure_is_from": "our own calculations"}, {"formula": "HfN", "space_group": "P6_3/mmc", "share_of_atoms": 0.333, "formation_energy_eV_per_atom": -1.918, "structure_is_from": "OQMD"}], "energy_above_that_mixture_meV_per_atom": 2}, "structure": {"cell": {"a": 3.228, "b": 4.558, "c": 9.705}, "sites": [["Hf", "2a", 0, 0, 0], ["Hf", "4i", 0, 0, 0.3368], ["C", "2d", 0.5, 0, 0.5], ["N", "4j", 0.5, 0, 0.166]], "relaxed_in": "r²SCAN", "before_relaxation": {"source": "a calculated one from the Alexandria database", "space_group": "Immm", "cell": {"a": 3.233, "b": 4.568, "c": 9.739}, "sites": [["Hf", "2a", 0, 0, 0], ["Hf", "4i", 0, 0, 0.3361], ["C", "2d", 0.5, 0, 0.5], ["N", "4j", 0.5, 0, 0.1663]]}}, "notes_on_the_results": {"notes": ["Through its 2 C and 4 N, each Hf shares edges with 12 Hf, and corners with 6 Hf (Hf–C/N–Hf 179 to 180°).", "The HfN in the mixture lies 39 meV per atom below a measured form, which is in space group Fm-3m (COD 1539063).", "The relaxed crystal is itself among the listed phases, one from Alexandria.", "No lower state came from starting with parallel spins."]}, "run_times": {"relaxation_and_ground_state": ["The learned potential PET-MAD, first guess at the structure, which DFT may not use (6 atoms): 12 s on 4 vCPUs (Intel Xeon).", "r²SCAN single point, 5 runs (6 atoms): from 7 s to 14 s (both of those: 480 k-points, spin-polarised, light settings) on 4 vCPUs (AMD EPYC), summing to 49 s.", "r²SCAN relaxation (6 atoms, 540 k-points, 5 steps): 13 s on 4 vCPUs (AMD EPYC).", "r²SCAN relaxation (6 atoms, 1,125 k-points, 4 steps): 6 s on 16 vCPUs (AMD EPYC).", "r²SCAN single point with band energies (6 atoms, 576 k-points, bands at 478 k-points): 7 s on 16 vCPUs (AMD EPYC).", "r²SCAN single point with density of states (6 atoms, 243 k-points, 1,944-point k-mesh for the density of states): 9 s on 4 vCPUs (AMD EPYC).", "r²SCAN+SOC single point with density of states (6 atoms, 243 k-points, 1,944-point k-mesh for the density of states): 14 s on 16 vCPUs (AMD EPYC).", "Together these used 13 vCPU-minutes."]}}